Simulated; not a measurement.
{"material": "amorphous Sn₅₄Zn₃₁Zr₈In₇ oxide", "nominal_atomic_percent": {"In": 2.64, "O": 62.34, "Sn": 20.34, "Zn": 11.68, "Zr": 3.01}, "how_its_cells_were_made": "The learned potential PET-MAD-S 1.6 cooled 6 melts of about 100 atoms (starting temperature 3100 to 3500 K) at 69 to 78 K/ps, with its pressure corrected to DFT's, to 45% of their starting temperature, and then to 300 K in a few ps. VASP, in r²SCAN+rVV10 without spin, then relaxed each glass's atoms and volume at 0 K. Springs kept the hot anions from pairing. So fast a quench leaves more disorder than a real glass has, and the composition may really crystallise or unmix.", "cell": "Number 6 of 6. One cell's values scatter about the glass's.", "atoms_in_the_cell": {"In": 2, "O": 61, "Sn": 20, "Zn": 12, "Zr": 3}, "structure": {"method": "A learned potential's quench, last relaxed in r²SCAN+rVV10 by our DFT code.", "cubic_cell_side_angstrom": 10.667, "positions_angstrom": {"In": [[2.24, 8.15, 0.29], [4.76, 1.53, 4.51]], "O": [[6.75, 2.03, 8.33], [8.76, 10.13, 10.41], [1.72, 2.42, 6.63], [0.52, 3.86, 9.19], [0.88, 9.74, 0.47], [3.98, 3.08, 3.06], [3.26, 8.17, 5.92], [7.24, 1.01, 3.27], [7.24, 6.52, 1.25], [4.56, 1.55, 6.61], [4.38, 6.82, 10.49], [2.49, 7.03, 3.74], [3.82, 1.2, 1.28], [4.74, 5.56, 2.09], [8.51, 3.18, 6.63], [9.84, 6.18, 4.0], [0.44, 7.82, 5.98], [5.23, 10.12, 8.56], [8.64, 2.51, 0.34], [4.88, 10.15, 4.04], [8.99, 3.26, 3.99], [1.07, 6.41, 8.19], [9.64, 1.14, 8.35], [2.81, 0.67, 4.22], [3.76, 6.65, 8.17], [7.08, 0.13, 5.69], [1.18, 2.49, 1.11], [7.35, 5.76, 4.6], [9.59, 7.94, 1.88], [8.38, 4.59, 9.34], [2.5, 5.44, 6.03], [3.06, 3.86, 8.46], [1.3, 4.82, 3.23], [1.52, 1.06, 9.19], [4.63, 5.19, 4.72], [0.11, 9.02, 8.27], [5.58, 4.96, 7.66], [3.9, 1.67, 9.38], [9.6, 4.71, 1.44], [3.48, 8.61, 1.99], [9.52, 7.05, 9.89], [1.41, 6.35, 0.7], [9.81, 0.52, 5.35], [0.87, 2.28, 3.71], [6.03, 7.83, 3.39], [6.31, 2.85, 5.09], [2.97, 8.92, 9.1], [7.45, 9.53, 1.85], [6.93, 7.47, 9.28], [1.95, 10.38, 6.65], [0.11, 4.71, 5.98], [5.77, 7.71, 6.81], [8.3, 8.58, 4.59], [5.91, 4.15, 10.39], [6.72, 3.6, 2.16], [3.42, 3.98, 0.36], [6.22, 1.36, 0.48], [8.59, 6.3, 6.9], [5.46, 9.04, 0.2], [0.99, 9.61, 3.84], [9.75, 0.85, 2.16]], "Sn": [[2.94, 1.13, 7.68], [3.24, 5.1, 3.22], [8.13, 1.75, 5.06], [10.57, 10.53, 9.53], [5.07, 8.14, 8.88], [1.43, 4.44, 7.42], [1.86, 8.34, 7.44], [1.06, 1.04, 5.22], [6.8, 9.71, 3.79], [5.02, 2.98, 1.23], [8.56, 2.68, 8.76], [7.96, 0.74, 1.27], [5.22, 7.44, 1.61], [0.99, 6.21, 4.84], [4.77, 0.2, 10.45], [8.91, 4.81, 5.4], [2.09, 2.78, 10.08], [4.35, 6.37, 6.27], [4.37, 5.06, 9.45], [7.75, 4.53, 0.64]], "Zn": [[0.02, 6.26, 2.05], [8.17, 7.07, 3.15], [10.57, 9.67, 2.17], [7.29, 5.83, 8.29], [2.41, 1.74, 2.54], [0.24, 5.67, 10.0], [10.06, 9.21, 5.07], [6.19, 4.46, 3.81], [7.36, 7.42, 5.83], [9.9, 7.25, 7.94], [5.84, 3.16, 7.02], [6.28, 0.43, 7.35]], "Zr": [[8.25, 8.14, 0.21], [10.25, 2.87, 2.29], [3.02, 9.11, 3.97]]}}, "density": {"method": "The volume that VASP's r²SCAN+rVV10 gave after the learned potential's quench.", "known_error": "It was 4% from the measured density (root mean square) in 45 oxide glasses and dense films.", "g_per_cm3": 6.35}, "thermal_conductivity": {"method": "Calculated by the harmonic theory of Allen and Feldman, in r²SCAN+rVV10 without spin, by our plane-wave PAW DFT code. That relaxed the cell's atoms again at its volume, to 0.003 eV/Å, and found its force constants by perturbation theory, at 500 eV and Γ. They were interpolated to 4×4×4 wavevectors, with the long-ranged forces of the Born charges. A mode's diffusivity sums its couplings to the others by the heat flux, and we gave that sum's delta function a Gaussian's standard deviation of 1.1 meV, which is four spacings of the lower half of the modes. The modes have Bose–Einstein statistics, and the structure is frozen at every temperature. Anharmonicity, the long free paths of sound waves, any electrons' heat and a film's interfaces are left out.", "known_error": "It usually reads low, and it failed its check on films. For about 55 bulk oxide glasses at room temperature, it gave a median 0.8 of the measured value, and 0.65 to 1.1 for eight in ten. About a quarter of those were measured as diffusivities, which we multiplied by our own heat capacities. For 19 oxide and nitride films the median was 0.8 too, but that range was 0.5 to 1.6, and it predicted the changes between one laboratory's films no better than assuming none. In–Zn and In–Ga–Zn oxides read 0.45 to 0.75, and no oxide of Hf or Zr could be checked. Other temperatures are nearly unchecked, and the cold values can be much lower still, as Si₃N₄'s was at 100 K.", "at_300_k_w_per_m_k": 0.846, "along_x_y_and_z_at_300_k_w_per_m_k": [0.838, 0.856, 0.844], "by_temperature_w_per_m_k": {"100 K": 0.46, "150 K": 0.614, "200 K": 0.721, "250 K": 0.795, "300 K": 0.846, "400 K": 0.908, "500 K": 0.942, "600 K": 0.962}}, "dielectric_response": {"method": "Perturbation theory in r²SCAN+rVV10 by our DFT code, on a shifted 2×2×2 mesh, with the ions' part from the harmonic modes at Γ. One soft mode can dominate that part in a cell.", "known_error": "These weren't themselves checked against measurements. In 356 oxide cells both constants were a median 2% above those of a method in VASP, whose static constant erred by about 25% against measured oxides. That one was 1.6 to 1.8 times too high for five of nine films with much La or Zr, and only 0.4 to 0.6 of the four highest measured constants, those of Nb₂O₅, SrTa₂O₆, LaLuO₃ and a bismuth borate.", "electronic_dielectric_constant": 4.36, "static_dielectric_constant": 15.5, "mean_born_charges_e": {"In": 3.27, "O": -2.14, "Sn": 4.09, "Zn": 2.21, "Zr": 5.19}}, "run_times": ["r²SCAN+rVV10 relaxation, perturbation theory with a field and Allen–Feldman sums in our DFT code (98 atoms): 569 s on 16 vCPUs (AMD EPYC)."]}